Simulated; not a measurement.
{"formula": "RbVOF3", "space_group": "Pbam", "property": "magnetic ground state among collinear orders", "method": {"name": "r²SCAN+U (U = 1 eV on V)", "program": "dft", "known_error": "On oxides and halides with a U in our tests, it told rightly whether a magnet has a net moment or is an antiferromagnet in 158 of 184, missed measured ordered moments by 0.3 μB on average, and gave an order to 10 of 11 that really have none. Its competing phases and elements may have used one too. Put on one zero, their energies agreed within 0.13 meV per atom in nine of ten, but about one magnetic run in fifty ended in another state."}, "notes": ["The moments are spins alone, and a site's is that within a sphere whose radius is about 0.4 of its atom's shortest bond.", "In our tests on five chlorides and bromides, the gap in r²SCAN with a U was up to 1.5 eV too narrow. We have tested no fluoride, whose gap may be several eV too narrow.", "A U can give moments to a compound with one d electron that really has none, as it does the metal SrVO₃, and VO₂, whose ions really pair."], "caution": "Some of these results are doubtful; see the notes after them.", "values": {"magnetic_order": "antiferromagnetic", "kind_of_order_is_decided_in_this_method": true, "net_moment_μB_per_formula_unit": 0.0, "site_moments_μB": {"V": [0.73, -0.73], "O": [0.12, -0.12]}, "list_of_orders": [{"order": "the ground state's order (spins opposed in none of the V–V pairs at 3.35 Å, all at 3.87 Å, all at 5.30 Å and half at 5.89 Å)", "energy_meV_per_magnetic_atom": -7.7}, {"order": "spins opposed in none of the V–V pairs at 3.35 Å, all at 3.87 Å, none at 5.30 Å and all at 5.89 Å", "energy_meV_per_magnetic_atom": -7.7}, {"order": "spins opposed in none of the V–V pairs at 3.35 Å, all at 3.87 Å, none at 5.30 Å and none at 5.89 Å", "energy_meV_per_magnetic_atom": -7.7}, {"order": "spins opposed in all of the V–V pairs at 3.35 Å, all at 3.87 Å, all at 5.30 Å and all at 5.89 Å", "energy_meV_per_magnetic_atom": -7.4}, {"order": "parallel spins", "energy_meV_per_magnetic_atom": 0}]}, "structure": {"cell": {"a": 6.746, "b": 14.847, "c": 3.87}, "sites": [["Rb", "4g", 0.193, 0.1682, 0], ["V", "4h", 0.1569, 0.4127, 0.5], ["O", "4h", 0.1114, 0.891, 0.5], ["F", "4g", 0.1101, 0.4145, 0], ["F", "4h", 0.0325, 0.2985, 0.5], ["F", "4h", 0.1553, 0.5438, 0.5]], "relaxed_in": "r²SCAN+U (U = 1 eV on V)", "starting_structure": "a calculated one from the Materials Project"}, "ground_state": {"method": "r²SCAN+U", "program": "dft", "energy_above_hull_meV_per_atom": 3}, "notes_on_the_results": {"notes": ["By their coarse meshes of k-points, the list's energies can be several meV off.", "Spins are parallel out to 3.35 Å, and opposed in all of the V–V pairs at 3.87 Å and in all at 5.12 Å. The pairs that F bridges at over 140° are V–F–V at 3.87 Å (161°), all opposed.", "This is the lowest state found from 14 collinear starts. The list's distances and energies, per V, are from rougher runs with fewer k-points, on the structure relaxed from parallel spins. With the two compared states relaxed and with the full k-points, this state lies 7.8 meV per V below parallel spins. The list leaves out further states, from −7.4 up.", "The electrons with a U may settle in several states, and this is the lowest that a search found in this cell."]}}